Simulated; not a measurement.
{"formula": "CrPaZrO6", "space_group": "P-31c", "property": "relaxed structure and formation energy", "method": {"name": "r²SCAN+U (U = 1 eV on Cr)", "program": "dft", "known_error": "On oxides and halides with a U in our tests, it missed measured formation enthalpies by 0.03 eV per atom and volumes by 1% on average."}, "notes": ["A learned potential took the relaxation's first steps, and DFT finished it. No distortion of lower symmetry was looked for, except any that an order of spins or orbitals brings, so the crystal may be unstable against one.", "The values with spin–orbit coupling rest on a further run, with no atom moved and the spins started along c. All the others leave it out. With Pa to Cm we haven't tested the coupling's effect on the formation energy against measurement, and it can differ much between functionals and between programs.", "The hull is built from a list of measured and predicted phases of these elements, in the same method. Most of those were relaxed by a learned potential and then loosely by DFT, which in a few left the potential's cell as it was.", "The energies of the metals with a U, and of O₂, F₂ and Cl₂, each have a shift that is fitted to measured formation enthalpies.", "Our list of phases has no other structure of this formula, so none was compared.", "Few compounds of Pa have been made, so a missing competing phase is likelier than usual.", "Protactinium has no stable isotope, so this crystal is radioactive.", "In our tests on oxides, the gap in r²SCAN with a U missed measured ones by 0.5 eV on average, and was about as often too wide as too narrow.", "r²SCAN+U can choose the wrong magnetic order, or give one to a crystal that really has none."], "caution": "Some of these results are doubtful; see the notes after them.", "values": {"formation_energy_eV_per_atom": -3.183, "energy_above_hull_meV_per_atom": 299, "band_gap_eV": 2.23, "gap_is_direct": false, "least_direct_gap_eV": 2.26, "density_g_per_cm3": 6.98, "volume_Å3_per_atom": 12.44, "magnetic_order": "ferromagnetic", "kind_of_order_is_decided_in_this_method": false, "net_moment_μB_per_formula_unit": 3.0, "formation_energy_with_spin_orbit_eV_per_atom": -3.196, "band_gap_with_spin_orbit_eV": 2.24, "dimensions_of_bonding": 3, "is_polar": false, "nearest_neighbours_Å": {"Cr–O": 2.08, "Zr–O": 2.11, "Pa–O": 2.18}, "neighbours": {"Cr": "6 O at 2.08 Å [CrO₆ octahedron, angles 84 to 96°]", "Pa": "6 O at 2.18 Å [PaO₆ octahedron, angles 80 to 99°]", "Zr": "6 O at 2.11 Å [ZrO₆ octahedron, angles 80 to 97°]", "O": "1 Cr at 2.08 Å, 1 Zr at 2.11 Å and 1 Pa at 2.18 Å"}, "shortest_distances_of_other_pairs_Å": {"Pa–Zr": 3.18, "Cr–Pa": 3.83, "Cr–Zr": 3.83}, "lowest_mixture_of_other_formulas": [{"formula": "CrPaO4", "space_group": "Pbcn", "share_of_atoms": 0.667, "formation_energy_eV_per_atom": -3.303, "structure_is_by_analogy": true}, {"formula": "ZrO2", "space_group": "P2_1/c", "share_of_atoms": 0.333, "formation_energy_eV_per_atom": -3.841, "structure_is_from": "the Materials Project"}], "energy_above_that_mixture_meV_per_atom": 299}, "structure": {"cell": {"a": 5.513, "c": 8.504}, "sites": [["Cr", "2b", 0, 0, 0], ["Pa", "2c", "1/3", "2/3", 0.25], ["Zr", "2d", "2/3", "1/3", 0.25], ["O", "12i", 0.011, 0.3284, 0.6258]], "relaxed_in": "r²SCAN+U (U = 1 eV on Cr)", "before_relaxation": {"source": "a calculated one from the Alexandria database", "space_group": "P-31c", "cell": {"a": 5.569, "c": 8.657}, "sites": [["Cr", "2b", 0, 0, 0], ["Pa", "2c", "1/3", "2/3", 0.25], ["Zr", "2d", "2/3", "1/3", 0.25], ["O", "12i", 0.0084, 0.3292, 0.6266]]}}, "notes_on_the_results": {"notes": ["Through its 6 O, Cr shares corners with 6 Pa and 6 Zr. Through its 6 O, Pa shares edges with 3 Zr, and corners with 6 Cr. Through its 6 O, Zr shares edges with 3 Pa, and corners with 6 Cr.", "The formation energy is relative to Cr's fitted energy, tetragonal Pa, ω-Zr (not its usual form) and O₂'s fitted energy.", "The magnetic order is undecided, since the lowest states are too close to rank with confidence.", "The gap depends on the order: in r²SCAN+U and on the same k-points, another state, with opposed spins and no net moment, has a gap that is 0.20 eV wider.", "Occupations of the d shells' natural orbitals, out of 1 for each spin, with U = 1 eV on Cr: Cr, majority 0.98 × 3, 0.29 × 2 and minority 0.21 × 2, 0.07 × 3.", "The band gap is indirect, from a point near k = (0.66, −0.31, 0.24) to M. Both edges of the gap belong to the majority spin. The least direct gap within one spin lies at M. Here k is in the reciprocal axes of the conventional cell."]}, "run_times": {"relaxation_and_ground_state": ["The learned potential PET-OMat, first guess at the structure, which DFT may not use (18 atoms): 7 s on 4 vCPUs (AMD EPYC).", "r²SCAN+U single point, 5 runs (18 atoms): from 9 s (48 k-points, light settings) to 24 s (48 k-points, spin-polarised) on 4 vCPUs (AMD EPYC), summing to 80 s.", "r²SCAN+U single point, 9 runs (spin-polarised): from 12 s (36 atoms, 32 k-points, light settings) to 48 s (36 atoms, 96 k-points) on 16 vCPUs (AMD EPYC), summing to 3.3 min.", "r²SCAN+U relaxation (18 atoms, 48 k-points, spin-polarised, 6 steps): 45 s on 16 vCPUs (AMD EPYC).", "r²SCAN+U single point with band energies, 3 runs (18 atoms, 192 k-points, spin-polarised): from 16 s (bands at 21 k-points) to 22 s (bands at 18 k-points) on 16 vCPUs (AMD EPYC), summing to 55 s.", "r²SCAN+U single point with band energies (18 atoms, 24 k-points, bands at 14 k-points, spin-polarised): 30 s on 4 vCPUs (AMD EPYC).", "r²SCAN+U+SOC single point with band energies (18 atoms, 24 k-points, bands at 14 k-points): 43 s on 16 vCPUs (AMD EPYC).", "Together these used 99 vCPU-minutes."]}}